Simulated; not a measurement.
{"formula": "TiNi6Ge", "space_group": "P4/mmm", "property": "orbital make-up of the electronic states", "method": {"name": "r²SCAN, with Löwdin's projections of the states", "program": "our DFT code", "known_error": "In our tests on 61 crystals, our DFT code and VASP agreed within 0.05 eV on a centre and 1 point on a share nine times in ten, but another choice of orbitals often changes a share by 10 to 60% of itself, and typically moves a centre by 0.1 eV, or by 0.3 for an early metal's d and 0.7 for a metal's p."}, "notes": ["Our DFT code projects the states on free atoms' orbitals, made orthogonal by Löwdin's method, and our own script averages over energy, so counts and shares are approximate.", "A shell's centre is the mean energy of the middle 80% of its filled states, over all its element's atoms, and its marks are the means around their 10% and 90% points. Its count includes its share of the bonds, so a formally empty shell has one too.", "Energies are from the Fermi level, and states are counted down to −12 eV, or −17 for Ti 3d, Ge 4s and Ge 4p. A shell may have gaps between its marks, so its centre is a mean and needn't be a level. Weight in a distant band can pull a mark far out, and the centre too.", "Densities of states are of both spins, and are converged to about 5%, except beside narrow peaks and in dips. Those at the Fermi level are averaged over about 0.1 eV, so beside a steep edge they take in its tail.", "The rest of the states lies in shells that aren't named, such as most elements' outer s, or in no orbital, as between the atoms. Most metals' empty p shells aren't projected on, so their neighbours' counts and shares take in part of that weight."], "structure": {"cell": {"a": 5.02, "c": 3.555}, "sites": [["Ti", "1a", 0, 0, 0], ["Ni", "2f", 0, 0.5, 0], ["Ni", "4k", 0.2501, 0.2501, 0.5], ["Ge", "1c", 0.5, 0.5, 0]], "relaxed_in": "r²SCAN", "starting_structure": "a calculated one from the Alexandria database"}, "values": {"filled_shells": {"Ti 3d": {"electrons_per_atom": 2.9, "centre_eV": -2.82, "lower_mark_eV": -4.7, "upper_mark_eV": -1.0}, "Ni 3d": {"electrons_per_atom": 8.9, "centre_eV": -2.09, "lower_mark_eV": -3.9, "upper_mark_eV": -0.7}, "Ge 4s": {"electrons_per_atom": 1.5, "centre_eV": -9.96, "lower_mark_eV": -11.6, "upper_mark_eV": -3.7}, "Ge 4p": {"electrons_per_atom": 3.1, "centre_eV": -5.03, "lower_mark_eV": -7.1, "upper_mark_eV": -2.1}}, "states_at_the_fermi_level_per_eV_per_atom": 0.33, "mean_states_per_eV_per_atom_in_ranges_from_the_fermi_level": {"−1.5 to 0 eV": 1.73, "−0.3 to 0 eV": 0.86, "0 to 0.3 eV": 0.26, "0 to 1.5 eV": 0.64}, "shares_at_the_fermi_level_percent": {"Ni 3d": 77, "Ge 4p": 7, "Ti 3d": 6, "the rest": 9}, "states_at_the_fermi_level_per_eV_per_atom_of_its_element": {"Ti 3d": 0.17, "Ni 3d": 0.34, "Ge 4s": 0.011, "Ge 4p": 0.18}}, "ground_state": {"method": "r²SCAN", "program": "our DFT code", "energy_above_hull_meV_per_atom": 20, "magnetic_order": "none"}, "notes_on_the_results": {"notes": ["Within 1.5 eV of the Fermi level the density of states, per eV and atom and averaged over about 0.1 eV, is highest (3.39) at −1.30 eV. It stays above half of that from −1.93 to −0.88 eV, which reaches beyond those 1.5 eV. Within 1.5 eV of the Fermi level it is lowest (0.25) at +0.10 eV."]}, "run_times": {"this_property": ["Our DFT code, r²SCAN single point with density of states (8 atoms, 490 k-points, 3,211-point k-mesh for the density of states): 41 s on 4 vCPUs (AMD EPYC)."]}}